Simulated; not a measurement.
{"material": "amorphous SiO₂/largely crystalline HfO₂ with an oxide layer of 75% Pb and 25% Ta", "family": "dipole layers between amorphous silica and largely crystalline hafnia", "design": {"dopant": "Pb", "codopant": "Ta", "share": 25}, "added_cations_1e14_per_cm2": {"Pb": 5.44, "Ta": 1.81}, "method": "Learned potentials made this structure. NEP89 quenched the two films, and PET-MAD relaxed them, and then, with every mass set to 25 u, melted the middle of the stack at 5000 K, held it at 3200 K for 4.5 ps, cooled it to 1400 K in 9 ps and then to 100 K, and relaxed it. r²SCAN at 500 eV (PAW, Γ point, dipole correction) then relaxed it for up to 12 steps, towards 0.12 eV/Å. Atoms tagged 0 stayed where the potentials put them, and those tagged 2 moved as one body. The undoped stacks' and crystalline oxides' values were calculated beforehand in the DFT code, with the same PAW files. A threshold shift is the vacuum step of a blank, which is the same stack with a layer of HfO₂, less this stack's.", "check_against_measurements": "This method missed its check: for six elements, differences between mean shifts were 0.32 V off, where 0.25 was allowed and predicting no change gives 0.44. That supports a large change's direction, and not its size. The other quantities are unchecked. No measured shift was compared for Pb.", "limits": "There is no silicon channel, gate metal or fixed charge, and the layer was put at the interface by hand. The potentials have no explicit long-range electrostatics. PET-MAD's energies favour large dipoles more than r²SCAN's do, so it probably exaggerates differences between layers. The slab's free faces can set its gap. The melt's height is fixed by an assumed volume for each oxide, which the added thickness mostly repeats.", "note": "This is one small glass. Its step scatters from glass to glass by 0.6 to 1.2 V, depending on the layer, so only the mean of many is a prediction. A state's shares are as the DFT code divides it among the atoms, and another division would give other shares.", "zero_of_the_shifts": "The blank only adds HfO₂ to HfO₂, which should shift nothing, yet its vacuum step lies 0.26 ± 0.05 V from that of the stack with no layer, for an unknown cause. So the zero of these shifts is unsure by about that much, and those from the blank were mostly more negative than the measured ones.", "threshold_shift_of_all_cells_V": {"mean": -0.718, "standard_error": 0.073, "cells": 128, "mean_from_the_stack_with_no_layer": -0.453}, "r2SCAN": {"vacuum_step_hafnia_less_silica_eV": -1.11, "slab_gap_eV": 3.546, "highest_filled_state_shares": {"O": 0.95, "Si": 0.0, "Hf": 0.05, "Pb": 0.0, "Ta": 0.0}, "lowest_empty_state_shares": {"O": 0.39, "Si": 0.02, "Hf": 0.05, "Pb": 0.52, "Ta": 0.02}, "threshold_shift_V": -0.53, "largest_force_left_eV_per_angstrom": 0.097, "dopants": {"Pb": {"effective_coordination_number": 3.36, "oxygen_bond_angstrom": 2.354, "share_of_its_oxygens_on_Si": 0.59, "share_of_its_oxygens_on_Hf": 0.41}, "Ta": {"effective_coordination_number": 5.05, "oxygen_bond_angstrom": 1.938, "share_of_its_oxygens_on_Si": 0.0, "share_of_its_oxygens_on_Hf": 0.89}}, "Si_O_Si_bridges": 43, "oxygens_on_one_Si": 10, "O_O_bonds": 0}, "HSE06_on_that_structure": {"vacuum_step_hafnia_less_silica_eV": -1.261, "slab_gap_eV": 4.515}, "structure_from_the_learned_potentials": {"cell_angstrom": [10.5, 10.5, 30.0], "elements": "O O Si O Si O Si O O O O Si O Si O O Si O O O O O O Si O O O O Si O O O Si Si Si O O Si O O Si O Si O O Si Si O O Si O Si Si O Si Si O O O O O O O O O O O Si O O Si Si O O Hf Hf O O O Hf Hf O O O O Hf Hf O Hf O Hf Hf O O O O O O O Hf Hf O O O O O O O O O Hf Hf O O O Hf Hf O O Hf O Hf O O O O Hf O Hf Hf O Hf Hf O O O O O Hf O Hf O O O O Pb O O O Pb Pb Ta Pb Pb O O Pb O O O Ta O O", "tags": "0000110011101101010100000011000010000101101100111010111101000110010010101112212211121221222121112122111121111221121212222122211122211222121212211111111111111111111", "positions_angstrom": [[2.664, 7.051, 7.622], [5.564, 3.476, 8.094], [6.219, 0.589, 7.123], [2.446, 10.055, 9.033], [3.928, 3.907, 12.056], [8.575, 0.558, 10.543], [6.163, 3.412, 6.593], [1.375, 8.033, 5.589], [8.063, 9.03, 11.743], [6.984, 6.896, 10.391], [10.316, 8.172, 12.04], [8.824, 4.387, 7.411], [7.958, 6.592, 12.841], [7.217, 0.827, 14.33], [7.292, 1.156, 8.236], [0.529, 5.523, 11.501], [5.41, 6.345, 6.1], [4.068, 7.178, 9.894], [6.736, 7.254, 5.79], [0.128, 9.911, 10.235], [0.376, 8.959, 7.841], [8.032, 5.595, 8.091], [9.531, 3.603, 8.651], [0.558, 3.048, 8.673], [3.46, 4.846, 8.672], [6.916, 9.828, 6.389], [4.674, 3.027, 13.208], [7.206, 2.865, 10.383], [0.179, 8.973, 6.242], [4.008, 6.889, 5.405], [3.392, 2.081, 8.694], [5.607, 4.732, 5.776], [0.849, 3.907, 11.628], [7.649, 8.38, 6.581], [3.836, 6.4, 8.549], [9.908, 4.815, 6.27], [5.872, 1.86, 6.126], [9.513, 9.826, 11.426], [5.21, 6.528, 7.698], [1.364, 7.684, 10.016], [9.677, 1.748, 13.339], [7.77, 8.082, 8.191], [7.222, 7.617, 11.842], [9.474, 6.819, 9.847], [9.162, 8.438, 5.943], [3.307, 0.58, 8.071], [8.028, 6.823, 9.144], [9.995, 1.941, 14.903], [10.242, 3.057, 12.485], [0.934, 4.253, 6.165], [2.305, 3.779, 12.317], [4.21, 3.451, 8.957], [7.716, 1.557, 9.732], [6.06, 10.425, 13.708], [1.127, 9.133, 9.254], [5.67, 8.843, 14.015], [0.987, 2.714, 5.543], [4.41, 3.375, 10.582], [1.383, 4.032, 7.694], [1.86, 5.415, 5.532], [4.829, 0.07, 7.819], [1.012, 3.148, 10.199], [10.04, 0.288, 12.681], [2.594, 0.757, 6.616], [7.766, 3.491, 6.612], [7.995, 1.765, 13.201], [0.278, 0.039, 5.736], [2.464, 6.873, 6.002], [5.771, 8.111, 12.497], [0.528, 1.597, 7.925], [0.152, 7.033, 10.928], [1.073, 1.298, 6.395], [8.266, 10.418, 15.182], [4.921, 1.892, 18.949], [6.612, 1.52, 20.125], [2.528, 8.708, 24.174], [1.058, 8.711, 22.78], [7.881, 0.101, 20.502], [9.029, 8.72, 22.573], [2.53, 1.706, 24.173], [7.216, 8.801, 20.799], [3.819, 1.038, 15.717], [7.213, 1.265, 18.041], [1.382, 10.46, 24.594], [8.664, 8.05, 19.68], [2.529, 5.204, 24.171], [10.446, 3.458, 23.058], [3.703, 5.586, 18.026], [7.783, 5.21, 24.158], [3.827, 6.957, 24.544], [5.192, 6.959, 23.068], [9.777, 3.301, 19.376], [3.826, 10.458, 24.549], [6.846, 1.921, 15.506], [3.542, 8.578, 18.208], [8.093, 2.919, 20.282], [9.029, 1.709, 22.576], [0.515, 3.533, 21.006], [1.061, 5.207, 22.775], [5.19, 10.459, 23.07], [1.951, 5.446, 20.759], [3.052, 7.08, 20.291], [5.312, 10.411, 21.034], [8.999, 5.186, 19.659], [3.775, 8.713, 22.588], [6.44, 6.819, 21.095], [0.271, 6.686, 20.977], [1.141, 5.611, 18.829], [9.135, 3.274, 17.443], [6.304, 8.71, 22.774], [5.193, 3.458, 23.068], [8.836, 1.424, 16.593], [0.84, 1.957, 18.973], [6.307, 1.707, 22.781], [5.662, 3.551, 20.9], [10.448, 6.959, 23.056], [1.861, 1.745, 20.722], [9.08, 6.962, 24.526], [6.636, 10.457, 24.593], [7.782, 8.71, 24.16], [9.032, 5.211, 22.573], [3.991, 9.012, 20.154], [1.382, 3.459, 24.594], [9.078, 10.462, 24.536], [3.778, 1.706, 22.587], [2.94, 3.716, 20.155], [0.788, 10.292, 18.709], [0.838, 8.192, 18.663], [7.784, 1.708, 24.164], [10.444, 10.462, 23.061], [3.827, 3.454, 24.544], [3.411, 9.506, 16.275], [5.404, 1.483, 16.987], [6.307, 5.21, 22.774], [6.637, 3.462, 24.589], [1.385, 6.956, 24.589], [2.768, 0.083, 19.882], [9.077, 3.46, 24.529], [7.176, 4.996, 20.687], [3.778, 5.205, 22.587], [4.568, 3.949, 18.888], [1.06, 1.71, 22.779], [6.638, 6.961, 24.587], [0.456, 0.267, 20.888], [5.848, 8.682, 19.354], [3.482, 7.355, 11.934], [6.395, 4.907, 18.824], [2.346, 7.521, 16.264], [1.813, 10.354, 17.068], [7.187, 8.907, 17.383], [9.005, 7.906, 14.375], [9.95, 6.864, 19.088], [7.643, 4.977, 16.885], [6.859, 3.953, 12.372], [5.296, 9.956, 16.896], [9.605, 0.07, 17.728], [3.203, 3.04, 15.121], [6.756, 8.124, 14.98], [4.149, 8.785, 14.496], [4.472, 5.402, 12.239], [2.485, 6.981, 17.997], [4.693, 3.401, 16.893], [9.183, 6.574, 17.372]]}, "structure_after_r2SCAN": {"cell_angstrom": [10.5, 10.5, 30.0], "elements": "O O Si O Si O Si O O O O Si O Si O O Si O O O O O O Si O O O O Si O O O Si Si Si O O Si O O Si O Si O O Si Si O O Si O Si Si O Si Si O O O O O O O O O O O Si O O Si Si O O Hf Hf O O O Hf Hf O O O O Hf Hf O Hf O Hf Hf O O O O O O O Hf Hf O O O O O O O O O Hf Hf O O O Hf Hf O O Hf O Hf O O O O Hf O Hf Hf O Hf Hf O O O O O Hf O Hf O O O O Pb O O O Pb Pb Ta Pb Pb O O Pb O O O Ta O O", "tags": "0000110011101101010100000011000010000101101100111010111101000110010010101112212211121221222121112122111121111221121212222122211122211222121212211111111111111111111", "positions_angstrom": [[2.664, 7.051, 7.622], [5.564, 3.476, 8.094], [6.219, 0.589, 7.123], [2.446, 10.055, 9.033], [4.007, 3.892, 12.048], [8.6, 0.586, 10.513], [6.163, 3.412, 6.593], [1.375, 8.033, 5.589], [8.122, 9.005, 11.64], [6.996, 6.838, 10.346], [10.364, 8.183, 12.018], [8.824, 4.387, 7.411], [8.046, 6.569, 12.736], [7.358, 0.836, 14.216], [7.292, 1.156, 8.236], [0.572, 5.543, 11.465], [5.41, 6.345, 6.1], [4.068, 7.16, 9.902], [6.736, 7.254, 5.79], [0.139, 9.918, 10.187], [0.376, 8.959, 7.841], [8.032, 5.595, 8.091], [9.531, 3.603, 8.651], [0.558, 3.048, 8.673], [3.46, 4.846, 8.672], [6.916, 9.828, 6.389], [4.719, 2.987, 13.189], [7.21, 2.893, 10.37], [0.179, 8.973, 6.242], [4.008, 6.889, 5.405], [3.392, 2.081, 8.694], [5.607, 4.732, 5.776], [0.926, 3.944, 11.591], [7.649, 8.38, 6.581], [3.836, 6.4, 8.549], [9.908, 4.815, 6.27], [5.872, 1.86, 6.126], [9.539, 9.857, 11.368], [5.21, 6.528, 7.698], [1.393, 7.691, 9.995], [9.781, 1.768, 13.246], [7.77, 8.082, 8.191], [7.282, 7.594, 11.763], [9.504, 6.834, 9.823], [9.162, 8.438, 5.943], [3.307, 0.58, 8.071], [8.056, 6.821, 9.126], [10.151, 1.938, 14.793], [10.32, 3.097, 12.429], [0.934, 4.253, 6.165], [2.378, 3.862, 12.291], [4.21, 3.451, 8.957], [7.722, 1.584, 9.726], [6.209, 10.455, 13.549], [1.144, 9.126, 9.237], [5.789, 8.887, 13.852], [0.987, 2.714, 5.543], [4.433, 3.358, 10.568], [1.383, 4.032, 7.694], [1.86, 5.415, 5.532], [4.829, 0.07, 7.819], [1.072, 3.164, 10.175], [10.12, 0.3, 12.602], [2.594, 0.757, 6.616], [7.766, 3.491, 6.612], [8.115, 1.795, 13.104], [0.278, 0.039, 5.736], [2.464, 6.873, 6.002], [5.834, 8.114, 12.365], [0.528, 1.597, 7.925], [0.185, 7.044, 10.901], [1.073, 1.298, 6.395], [8.406, 10.406, 15.048], [5.165, 1.911, 18.81], [6.901, 1.52, 19.945], [2.903, 8.723, 23.957], [1.432, 8.726, 22.564], [8.181, 0.11, 20.327], [9.403, 8.734, 22.357], [2.905, 1.722, 23.957], [7.545, 8.798, 20.573], [3.974, 1.074, 15.64], [7.43, 1.259, 17.895], [1.757, 10.475, 24.378], [8.967, 8.044, 19.433], [2.904, 5.22, 23.955], [10.821, 3.473, 22.842], [4.049, 5.626, 17.876], [8.158, 5.225, 23.941], [4.202, 6.972, 24.327], [5.567, 6.974, 22.852], [10.076, 3.283, 19.197], [4.201, 10.473, 24.332], [7.012, 1.93, 15.388], [3.821, 8.604, 18.02], [8.396, 2.926, 20.104], [9.404, 1.724, 22.359], [0.845, 3.55, 20.791], [1.436, 5.222, 22.558], [5.565, 10.474, 22.854], [2.258, 5.445, 20.545], [3.34, 7.098, 20.1], [5.624, 10.428, 20.819], [9.332, 5.176, 19.464], [4.149, 8.728, 22.371], [6.729, 6.831, 20.873], [0.588, 6.695, 20.758], [1.463, 5.606, 18.616], [9.39, 3.243, 17.284], [6.679, 8.725, 22.558], [5.568, 3.473, 22.851], [9.022, 1.387, 16.468], [1.138, 1.939, 18.771], [6.681, 1.722, 22.565], [5.985, 3.59, 20.691], [10.822, 6.974, 22.84], [2.201, 1.751, 20.495], [9.454, 6.977, 24.31], [7.011, 10.472, 24.376], [8.156, 8.725, 23.943], [9.407, 5.226, 22.356], [4.287, 9.021, 19.959], [1.757, 3.474, 24.378], [9.452, 10.477, 24.32], [4.153, 1.721, 22.371], [3.252, 3.723, 19.95], [1.002, 10.282, 18.545], [1.134, 8.182, 18.463], [8.159, 1.723, 23.947], [10.819, 10.477, 22.844], [4.201, 3.469, 24.327], [3.601, 9.534, 16.111], [5.595, 1.486, 16.855], [6.681, 5.225, 22.557], [7.012, 3.477, 24.372], [1.76, 6.971, 24.373], [3.068, 0.082, 19.681], [9.452, 3.475, 24.312], [7.512, 5.008, 20.471], [4.153, 5.22, 22.371], [4.889, 3.98, 18.709], [1.435, 1.725, 22.562], [7.013, 6.976, 24.371], [0.775, 0.275, 20.697], [6.144, 8.697, 19.146], [3.54, 7.283, 11.962], [6.741, 4.922, 18.605], [2.63, 7.508, 16.084], [1.984, 10.324, 16.885], [7.358, 8.822, 17.142], [9.168, 7.874, 14.236], [10.263, 6.852, 18.869], [7.964, 4.955, 16.656], [6.917, 4.02, 12.364], [5.53, 9.963, 16.671], [9.814, 0.047, 17.591], [3.304, 3.069, 15.094], [6.868, 8.138, 14.788], [4.255, 8.858, 14.291], [4.644, 5.359, 12.224], [2.798, 6.989, 17.819], [4.928, 3.419, 16.739], [9.516, 6.508, 17.154]]}, "run_times": ["melt and quench of 2 cells with the learned potential PET-MAD, 64 runs (163 atoms): 2,686 to 6,185 s each on 4 vCPUs (AMD EPYC).", "r²SCAN relaxation, 128 runs (163 atoms): 104 to 767 s each on 16 vCPUs (AMD EPYC, Intel Xeon).", "HSE06 single point, 4 runs (163 atoms): 394 to 766 s each on 16 vCPUs (AMD EPYC, Intel Xeon)."]}